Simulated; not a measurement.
{"formula": "Bi17W3O34", "space_group": "P1", "property": "orbital make-up of the electronic states", "method": {"name": "r²SCAN+U (U = 3 eV on W), with Löwdin's projections of the states", "program": "our DFT code", "known_error": "In our tests on eleven compounds of Cr to Ni, VASP's U, which acts on other orbitals than our DFT code's, gave the d states 1 to 9 points more of the valence edge, in one made the lowest empty state another band's, and moved the d states' centre up by up to 0.4 eV and the anion's p down by up to 0.6 in the five where those were compared, while another choice of orbitals often changes a share by 10 to 60% of itself."}, "notes": ["Our DFT code projects the states on free atoms' orbitals, made orthogonal by Löwdin's method, and our own script averages over energy, so counts and shares are approximate.", "A shell's centre is the mean energy of the middle 80% of its filled states, over all its element's atoms, and its marks are the means around their 10% and 90% points. Its count includes its share of the bonds, so a formally empty shell has one too.", "What a shell has below the lowest energy that is counted, as in the 2s bands of N, O and F, is left out, so its count can be short.", "Energies are from the valence-band top, and states are counted down to −12 eV, or −17 for Bi 6s. A shell may have gaps between its marks, so its centre is a mean and needn't be a level. Weight in a distant band can pull a mark far out, and the centre too.", "The U lowers the filled states of the shell that it acts on and raises the empty ones, so these figures depend on its size.", "The shares of the highest filled and the lowest empty state are means over any states that are degenerate with them. Those within 0.3 eV can differ, since a flatter band nearby can outweigh that state.", "The rest of the states lies in shells that aren't named, such as most elements' outer s, or in no orbital, as between the atoms. Most metals' empty p shells aren't projected on, so their neighbours' counts and shares take in part of that weight.", "These states are calculated without spin–orbit coupling, which would split Bi 6p and W 5d.", "The remaining notes are on the crystal's structure and ground state.", "With spin–orbit coupling a gap in r²SCAN+U is usually too narrow, so it needn't be nearer the real one than the gap without.", "r²SCAN+U can choose the wrong magnetic order, or give one to a crystal that really has none."], "caution": "The crystal's structure or ground state is in some doubt; see the notes after the results.", "structure": {"cell": {"a": 10.409, "b": 10.31, "c": 10.463, "alpha": 105.02, "beta": 107.7, "gamma": 114.88}, "sites": [["Bi", "1a", 0, 0, 0], ["Bi", "1a", 0.0461, 0.141, 0.714], ["Bi", "1a", 0.1342, 0.336, 0.4837], ["Bi", "1a", 0.1644, 0.4598, 0.1419], ["Bi", "1a", 0.2079, 0.617, 0.827], ["Bi", "1a", 0.2891, 0.9001, 0.1972], ["Bi", "1a", 0.371, 0.0763, 0.956], ["Bi", "1a", 0.4278, 0.2595, 0.6619], ["Bi", "1a", 0.4645, 0.3673, 0.3469], ["Bi", "1a", 0.5492, 0.6835, 0.7397], ["Bi", "1a", 0.6258, 0.8243, 0.465], ["Bi", "1a", 0.6573, 0.9481, 0.1341], ["Bi", "1a", 0.7312, 0.1319, 0.8724], ["Bi", "1a", 0.8122, 0.41, 0.2472], ["Bi", "1a", 0.8657, 0.5635, 0.9375], ["Bi", "1a", 0.904, 0.7059, 0.6154], ["Bi", "1a", 0.9679, 0.8967, 0.3386], ["W", "1a", 0.2954, 0.7987, 0.544], ["W", "1a", 0.5315, 0.522, 1.0191], ["W", "1a", 0.7026, 0.2084, 0.5274], ["O", "1a", 0.0822, 0.7006, 0.4701], ["O", "1a", 0.1003, 0.9672, 0.8402], ["O", "1a", 0.1146, 0.3607, 0.6817], ["O", "1a", 0.1666, 0.1443, 0.528], ["O", "1a", 0.175, 0.6055, 0.0323], ["O", "1a", 0.2936, 0.6277, 0.6265], ["O", "1a", 0.2836, 0.6579, 0.3642], ["O", "1a", 0.3398, 0.1264, 0.1717], ["O", "1a", 0.3573, 0.9253, 0.7423], ["O", "1a", 0.3305, 0.9557, 0.4864], ["O", "1a", 0.3388, 0.8797, 1.0057], ["O", "1a", 0.3678, 0.3195, 0.8491], ["O", "1a", 0.3915, 0.4145, 0.5679], ["O", "1a", 0.4364, 0.4872, 0.1331], ["O", "1a", 0.4367, 0.63, 0.9304], ["O", "1a", 0.5463, 0.2631, 0.4825], ["O", "1a", 0.548, 0.8774, 0.6318], ["O", "1a", 0.5659, 1.0162, 0.3543], ["O", "1a", 0.6301, 0.5373, 0.8571], ["O", "1a", 0.649, 0.1597, 0.1174], ["O", "1a", 0.693, 0.7099, 0.6035], ["O", "1a", 0.6626, 0.4411, 0.0758], ["O", "1a", 0.6952, 0.4846, 0.3734], ["O", "1a", 0.7074, 0.7339, 0.1529], ["O", "1a", 0.7355, 0.2789, 0.7236], ["O", "1a", 0.7292, 0.9534, 0.9632], ["O", "1a", 0.7958, 0.0852, 0.5826], ["O", "1a", 0.8468, 0.3378, 0.4933], ["O", "1a", 0.8847, 0.8859, 0.5043], ["O", "1a", 0.9221, 0.3783, 0.0868], ["O", "1a", 0.907, 0.0607, 0.2951], ["O", "1a", 0.9189, 0.6083, 0.7729], ["O", "1a", 0.9533, 0.164, 0.8886], ["O", "1a", 1.0277, 0.8249, 0.0932]], "relaxed_in": "r²SCAN+U (U = 3 eV on W)", "starting_structure": "a calculated one from the Materials Project"}, "values": {"filled_shells": {"Bi 6s": {"electrons_per_atom": 1.7, "centre_eV": -9.75, "lower_mark_eV": -11.7, "upper_mark_eV": -2.4}, "Bi 6p": {"electrons_per_atom": 1.4, "centre_eV": -5.02, "lower_mark_eV": -6.8, "upper_mark_eV": -2.4}, "W 5d": {"electrons_per_atom": 3.0, "centre_eV": -5.98, "lower_mark_eV": -7.1, "upper_mark_eV": -4.0}, "O 2p": {"electrons_per_atom": 5.0, "centre_eV": -4.18, "lower_mark_eV": -7.1, "upper_mark_eV": -2.3}}, "shares_within_0.3_eV_of_the_valence_band_top_percent": {"Bi 6p": 69, "O 2p": 23, "Bi 6s": 3, "W 5d": 1, "the rest": 5}, "shares_within_0.3_eV_of_the_conduction_band_bottom_percent": {"Bi 6p": 69, "O 2p": 16, "W 5d": 4, "Bi 6s": 3, "the rest": 8}, "shares_of_the_highest_filled_state_percent": {"Bi 6p": 67, "O 2p": 25, "Bi 6s": 3, "W 5d": 1, "the rest": 5}, "shares_of_the_lowest_empty_state_percent": {"Bi 6p": 69, "O 2p": 14, "W 5d": 6, "Bi 6s": 3, "the rest": 8}, "other_spins_edge_below_the_valence_band_top_eV": 1.5, "other_spins_edge_above_the_conduction_band_bottom_eV": 0.44, "top_and_bottom_have_opposite_spins": true}, "ground_state": {"method": "r²SCAN+U", "program": "our DFT code", "energy_above_hull_meV_per_atom": 68, "magnetic_order": "ferromagnetic", "kind_of_order_is_decided_in_this_method": false}, "notes_on_the_results": {"notes": ["The remaining notes are on the crystal's structure and ground state.", "The crystal's relaxation moved far from the starting structure.", "Started from a learned potential's guess instead, DFT relaxes the crystal into another form, with space group P1 and 16.14 Å³ per atom, which is 9 meV per atom lower.", "Another structure of this formula, one from the Materials Project in space group P1 too but with its atoms arranged differently, lies 19 meV per atom below the crystal.", "The magnetic order is undecided, since no order with opposed spins was tried.", "The ground state's band edges weren't searched for again with spin–orbit coupling, so its gap with that may be too wide.", "Where a spin is spread over several atoms, as here, the gap in r²SCAN+U was mostly from a tenth to nearly all of HSE06's in our tests."]}, "run_times": {"this_property": ["Our DFT code, r²SCAN+U single point with density of states (54 atoms, 4×4×4 k-mesh, 7×7×7 k-mesh for the density of states, spin-polarised): 39 min on 16 vCPUs (AMD EPYC)."]}}